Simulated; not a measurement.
{"formula": "Nb2NiSi2", "space_group": "C2/m", "property": "Bader charges", "method": {"name": "r²SCAN, with Bader's analysis of the density", "program": "our DFT code", "known_error": "In our tests on over 100 crystals, our DFT code's and VASP's mean charges of an element differed by 0.01 e in the median, and by about 0.3 e at most, in perchlorates, where our DFT code's match a calculation with all the electrons."}, "notes": ["Sites are numbered by element in the order of the structure's list, and are given only where an element's atoms differ by 0.05 e or more.", "A Bader charge is not an oxidation state: in a salt it's usually smaller, and in an alloy it also counts how the atoms share the space.", "Our own script averages the atoms' charges, and gives any maximum of the density on a bond between two like atoms of a non-metal or metalloid to those atoms.", "Electrons between the atoms, as in an electride, count as an atom's unless the density has a maximum there."], "caution": "The crystal's structure or ground state is in some doubt; see the notes after the results.", "values": {"mean_charges_e": {"Nb": 1.04, "Ni": -0.93, "Si": -0.57}, "charges_of_unlike_sites_e": {"Nb1": 1.07, "Nb2": 1.01, "Si1": -0.25, "Si2": -0.89}, "mean_basin_volumes_Å3": {"Nb": 14.4, "Ni": 13.0, "Si": 14.6}}, "structure": {"cell": {"a": 9.553, "b": 3.685, "c": 9.131, "beta": 118.12}, "sites": [["Nb", "4i", 0.0145, 0, 0.1779], ["Nb", "4i", 0.1933, 0, 0.6035], ["Ni", "4i", 0.2894, 0, 0.1506], ["Si", "4i", 0.3543, 0, 0.9372], ["Si", "4i", 0.4772, 0, 0.6156]], "relaxed_in": "r²SCAN", "starting_structure": "a calculated one from the Open Quantum Materials Database"}, "ground_state": {"method": "r²SCAN", "program": "our DFT code", "energy_above_hull_meV_per_atom": 25, "magnetic_order": "none"}, "notes_on_the_results": {"notes": ["The remaining notes are on the crystal's structure and ground state.", "The crystal lies 25 meV per atom above another structure of this formula, one from Alexandria in space group Immm."]}, "run_times": {"this_property": ["Our DFT code, r²SCAN single point with Bader charges (10 atoms, 675 k-points): 17 s on 16 vCPUs (AMD EPYC)."]}}